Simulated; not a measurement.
{"formula": "KGdP4O12", "space_group": "P2_1", "property": "Bader charges", "method": {"name": "r²SCAN, with Bader's analysis of the density", "program": "our DFT code", "known_error": "In our tests on over 100 crystals, our DFT code's and VASP's mean charges of an element differed by 0.01 e in the median, and by about 0.3 e at most, in perchlorates, where our DFT code's match a calculation with all the electrons."}, "notes": ["Sites are numbered by element in the order of the structure's list, and are given only where an element's atoms differ by 0.05 e or more.", "A Bader charge is not an oxidation state: in a salt it's usually smaller, and in an alloy it also counts how the atoms share the space.", "Our own script averages the atoms' charges, and gives any maximum of the density on a bond between two like atoms of a non-metal or metalloid to those atoms.", "The remaining notes are on the crystal's structure and ground state.", "The gap in r²SCAN is typically 20 to 30% too narrow, by our tests.", "r²SCAN can choose the wrong magnetic order, or give one to a crystal that really has none."], "caution": "The crystal's structure or ground state is in some doubt; see the notes after the results.", "structure": {"cell": {"a": 7.262, "b": 8.377, "c": 7.925, "beta": 91.75}, "sites": [["K", "2a", 0.2321, -0.0005, 0.28], ["Gd", "2a", 0.2637, 0.3146, 0.7572], ["P", "2a", 0.0644, 0.9388, 0.9033], ["P", "2a", 0.1174, 0.5673, 0.3995], ["P", "2a", 0.4, 0.7332, 0.9003], ["P", "2a", 0.4989, 0.4642, 0.3803], ["O", "2a", 0.0299, 0.7219, 0.3519], ["O", "2a", 0.038, 0.4286, 0.278], ["O", "2a", 0.0714, 0.41, 0.9628], ["O", "2a", 0.1101, 0.5106, 0.5768], ["O", "2a", 0.1818, 0.0831, 0.9272], ["O", "2a", 0.188, 0.7823, 0.8847], ["O", "2a", 0.3261, 0.5774, 0.3431], ["O", "2a", 0.3325, 0.0656, 0.6141], ["O", "2a", 0.4147, 0.5715, 0.8252], ["O", "2a", 0.4669, 0.3634, 0.5316], ["O", "2a", 0.4701, 0.7625, 0.0763], ["O", "2a", 0.4908, 0.3575, 0.2141]], "relaxed_in": "r²SCAN", "starting_structure": "a calculated one from the Materials Project"}, "values": {"mean_charges_e": {"K": 0.89, "Gd": 2.37, "P": 3.88, "O": -1.57}, "charges_of_unlike_sites_e": {"O1": -1.54, "O2": -1.61, "O3": -1.54, "O4": -1.54, "O5": -1.54, "O6": -1.61, "O7": -1.61, "O8": -1.55, "O9": -1.55, "O10": -1.55, "O11": -1.54, "O12": -1.62}, "mean_basin_volumes_Å3": {"K": 19.9, "Gd": 14.1, "P": 2.9, "O": 16.2}}, "ground_state": {"method": "r²SCAN", "program": "our DFT code", "energy_above_hull_meV_per_atom": 0, "magnetic_order": "ferromagnetic", "kind_of_order_is_decided_in_this_method": false}, "notes_on_the_results": {"notes": ["The remaining notes are on the crystal's structure and ground state.", "The magnetic order is undecided, since the lowest states are too close to rank with confidence."]}, "run_times": {"this_property": ["Our DFT code, r²SCAN single point with Bader charges (36 atoms, 96 k-points, spin-polarised): 2.9 min on 16 vCPUs (AMD EPYC)."]}}